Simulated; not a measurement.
{"formula": "La2Ir2Ge", "space_group": "C2/c", "property": "relaxed structure and formation energy", "method": {"name": "r²SCAN", "program": "our DFT code", "known_error": "On alloys and other crystals with few anions or none in our tests, it missed measured formation enthalpies by 0.05 eV per atom and volumes by 1.5% on average. Its competing phases and elements may have used any of our builds. Put on one zero, their energies agreed within 0.13 meV per atom in nine of ten, but about one magnetic run in fifty ended in another state."}, "notes": ["A learned potential took the relaxation's first steps, and DFT finished it. No distortion of lower symmetry was looked for, except any that an order of spins or orbitals brings, so the crystal may be unstable against one.", "The values with spin–orbit coupling rest on a further run, with no atom moved. All the others leave it out. In our tests on six compounds, our DFT code and VASP differed by 0.01 eV per atom on average in the coupling's effect on the formation energy.", "The hull is built from a list of measured and predicted phases of these elements, in the same method. Most of those were relaxed by a learned potential and then loosely by DFT, which in a few left the potential's cell as it was.", "In our tests the cohesive energies of 22 transition metals missed by 0.4 eV per atom on average, and a compound carries its elements' errors in proportion.", "The states at the Fermi level are averaged over about 0.1 eV.", "The formation energy is relative to double hcp La, fcc Ir and diamond Ge.", "Our list of phases has no other structure of this formula, so none was compared."], "structure": {"cell": {"a": 9.984, "b": 5.7, "c": 7.985, "beta": 103.58}, "sites": [["La", "8f", 0.1473, 0.1503, 0.1478], ["Ir", "8f", 0.1335, 0.3714, 0.4962], ["Ge", "4e", 0, 0.6335, 0.25]], "relaxed_in": "r²SCAN", "before_relaxation": {"source": "a calculated one from the Alexandria database", "space_group": "C2/c", "cell": {"a": 10.033, "b": 5.713, "c": 8.021, "beta": 103.45}, "sites": [["La", "8f", 0.147, 0.1499, 0.1476], ["Ir", "8f", 0.1338, 0.37, 0.4971], ["Ge", "4e", 0, 0.6354, 0.25]]}}, "values": {"formation_energy_eV_per_atom": -0.872, "energy_above_hull_meV_per_atom": 21, "cohesive_energy_eV_per_atom": 6.07, "band_gap_eV": 0.0, "states_at_fermi_level_per_eV_per_atom": 0.58, "unenhanced_sommerfeld_coefficient_mJ_per_K2_per_mol_of_atoms": 1.36, "density_g_per_cm3": 11.05, "volume_Å3_per_atom": 22.08, "magnetic_order": "none", "formation_energy_with_spin_orbit_eV_per_atom": -0.859, "band_gap_with_spin_orbit_eV": 0.0, "states_at_fermi_level_with_spin_orbit_per_eV_per_atom": 0.54, "dimensions_of_bonding": 3, "is_polar": false, "nearest_neighbours_Å": {"Ir–Ge": 2.58, "La–Ir": 2.97}, "neighbours": {"La": "6 Ir at 2.97 to 3.20 Å, 4 Ge at 3.31 to 3.47 Å and 5 La at 3.65 to 3.73 Å", "Ir": "2 Ge at 2.58 and 2.67 Å, 2 Ir at 2.70 and 3.06 Å and 6 La at 2.97 to 3.20 Å", "Ge": "4 Ir (2 at 2.58 and 2 at 2.67 Å) and 8 La at 3.31 to 3.47 Å [distorted icosahedron]"}, "lowest_mixture_of_other_formulas": [{"formula": "La4Ir4Ge3", "space_group": "C2/c", "share_of_atoms": 0.733, "formation_energy_eV_per_atom": -0.927, "structure_is_by_analogy": true}, {"formula": "LaIr", "space_group": "P6_3/mmc", "share_of_atoms": 0.267, "formation_energy_eV_per_atom": -0.8, "structure_is_from": "Alexandria"}], "energy_above_that_mixture_meV_per_atom": 21}, "notes_on_the_results": {"notes": ["The relaxed crystal is itself among the listed phases, one from Alexandria.", "No lower state came from starting with parallel or opposed spins."]}, "run_times": {"relaxation_and_ground_state": ["The learned potential PET-MAD, first guess at the structure, which DFT may not use (10 atoms): 11 s on 4 vCPUs (Intel Xeon).", "Our DFT code, r²SCAN single point, 5 runs (10 atoms): from 13 s (144 k-points, light settings) to 34 s (405 k-points) on 4 vCPUs (Intel Xeon), summing to 2.0 min.", "Our DFT code, r²SCAN single point, 6 runs (spin-polarised, light settings): from 8 s to 14 s (both of those: 10 atoms, 144 k-points) on 16 vCPUs, summing to 69 s.", "Our DFT code, r²SCAN relaxation (10 atoms, 192 k-points, 8 steps): 36 s on 4 vCPUs (AMD EPYC 9R45).", "Our DFT code, r²SCAN single point with band energies (10 atoms, 200 k-points, bands at 297 k-points): 43 s on 4 vCPUs (AMD EPYC 9R45).", "Our DFT code, r²SCAN single point with density of states (10 atoms, 90 k-points, 720-point k-mesh for the density of states): 13 s on 16 vCPUs (Intel Xeon).", "Our DFT code, r²SCAN+SOC single point with density of states (10 atoms, 90 k-points, 720-point k-mesh for the density of states): 31 s on 16 vCPUs (AMD EPYC).", "Together these used 44 vCPU-minutes."]}}